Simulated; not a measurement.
{"formula": "La2ScRh3Ge4", "space_group": "P-4m2", "property": "orbital make-up of the electronic states", "method": {"name": "r²SCAN, with Löwdin's projections of the states", "program": "our DFT code", "known_error": "In our tests on 61 crystals, our DFT code and VASP agreed within 0.05 eV on a centre and 1 point on a share nine times in ten, but another choice of orbitals often changes a share by 10 to 60% of itself, and typically moves a centre by 0.1 eV, or by 0.3 for an early metal's d and 0.7 for a metal's p."}, "notes": ["Our DFT code projects the states on free atoms' orbitals, made orthogonal by Löwdin's method, and our own script averages over energy, so counts and shares are approximate.", "A shell's centre is the mean energy of the middle 80% of its filled states, over all its element's atoms, and its marks are the means around their 10% and 90% points. Its count includes its share of the bonds, so a formally empty shell has one too.", "Energies are from the Fermi level, and states are counted down to −12 eV, or −17 for La 5d, Sc 3d, Ge 4s and Ge 4p. A shell may have gaps between its marks, so its centre is a mean and needn't be a level. Weight in a distant band can pull a mark far out, and the centre too.", "Densities of states are of both spins, and are converged to about 5%, except beside narrow peaks and in dips. Those at the Fermi level are averaged over about 0.1 eV, so beside a steep edge they take in its tail.", "The rest of the states lies in shells that aren't named, such as most elements' outer s, or in no orbital, as between the atoms. Most metals' empty p shells aren't projected on, so their neighbours' counts and shares take in part of that weight.", "The d shells of La and Sc are wide enough to take in part of the neighbours' states, so their weight in the filled states and at the Fermi level can be too high.", "The f shell of La is empty in the free atom, so its count is mixed in from other states, and its weight in the filled states and at the Fermi level depends much on the projection."], "structure": {"cell": {"a": 4.283, "c": 10.77}, "sites": [["La", "2g", 0, 0.5, 0.2651], ["Sc", "1a", 0, 0, 0], ["Rh", "1b", 0.5, 0.5, 0], ["Rh", "2g", 0, 0.5, 0.6155], ["Ge", "1c", 0.5, 0.5, 0.5], ["Ge", "1d", 0, 0, 0.5], ["Ge", "2g", 0, 0.5, 0.8472]], "relaxed_in": "r²SCAN", "starting_structure": "a calculated one from the Alexandria database"}, "values": {"filled_shells": {"La 5d": {"electrons_per_atom": 2.1, "centre_eV": -2.42, "lower_mark_eV": -7.6, "upper_mark_eV": -0.4}, "La 4f": {"electrons_per_atom": 0.2, "centre_eV": -1.58, "lower_mark_eV": -4.9, "upper_mark_eV": -0.2}, "Sc 3d": {"electrons_per_atom": 1.8, "centre_eV": -1.74, "lower_mark_eV": -5.7, "upper_mark_eV": -0.3}, "Rh 4d": {"electrons_per_atom": 8.4, "centre_eV": -2.51, "lower_mark_eV": -4.4, "upper_mark_eV": -1.0}, "Ge 4s": {"electrons_per_atom": 1.4, "centre_eV": -8.79, "lower_mark_eV": -10.3, "upper_mark_eV": -5.2}, "Ge 4p": {"electrons_per_atom": 2.9, "centre_eV": -2.86, "lower_mark_eV": -5.8, "upper_mark_eV": -0.6}}, "states_at_the_fermi_level_per_eV_per_atom": 0.55, "mean_states_per_eV_per_atom_in_ranges_from_the_fermi_level": {"−1.5 to 0 eV": 0.77, "−0.3 to 0 eV": 0.63, "0 to 0.3 eV": 0.57, "0 to 1.5 eV": 0.47}, "shares_at_the_fermi_level_percent": {"Rh 4d": 32, "Ge 4p": 29, "La 5d": 18, "Sc 3d": 9, "La 4f": 4, "Ge 4s": 3, "the rest": 5}, "states_at_the_fermi_level_per_eV_per_atom_of_its_element": {"La 5d": 0.48, "La 4f": 0.1, "Sc 3d": 0.52, "Rh 4d": 0.59, "Ge 4s": 0.036, "Ge 4p": 0.4}}, "ground_state": {"method": "r²SCAN", "program": "our DFT code", "energy_above_hull_meV_per_atom": 90, "magnetic_order": "none"}, "notes_on_the_results": {"notes": ["Within 1.5 eV of the Fermi level the density of states, per eV and atom and averaged over about 0.1 eV, is highest (1.01) at −0.85 eV. Within 1.5 eV of the Fermi level it is lowest (0.24) at +1.20 eV."]}, "run_times": {"this_property": ["Our DFT code, r²SCAN single point with density of states (10 atoms, 256 k-points, 1,350-point k-mesh for the density of states): 46 s on 16 vCPUs (Intel Xeon)."]}}